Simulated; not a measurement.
{"formula": "K4NdEr3Se8", "space_group": "R-3m", "property": "refractive index and optical absorption", "method": {"name": "r²SCAN+rVV10 by independent particles, moved to HSE06's gap, without excitons, local fields, phonons or spin–orbit coupling", "program": "our DFT code", "known_error": "We have no test with 4f electrons held in the core, and in our tests on 54 other crystals with direct gaps over 1.2 eV, it missed the refractive index measured below the gap by 3% on average."}, "notes": ["The 4f electrons of Nd and Er are held in the core, so every transition from or to them is missing, and the real crystal can absorb light below these onsets.", "The onsets share the error of HSE06's gap. In our tests on six semiconductors with 4f electrons in the core, HSE06's gap was narrower than the measured one, mostly an edge of absorption, by 0.35 eV on average and by up to 0.6.", "The remaining notes are on the crystal's structure and ground state.", "Nd and Er are calculated as trivalent, with their 4f electrons held in the core, so those moments and levels are left out. Their PAW files are pslibrary's, regenerated with an added f projector that was set by agreement with VASP.", "The gap in r²SCAN+rVV10 is usually too narrow, but the 4f levels that are left out, above all Pr's and Tb's, can really lie inside a wide gap, and make the real one narrower still."], "values": {"refractive_index_at_long_wavelengths": 2.29, "electronic_permittivity": 5.23, "refractive_index_at_589_nm": 2.43, "refractive_index_at_589_nm_by_polarisation": {"across c": 2.49, "along c": 2.31}, "birefringence_at_long_wavelengths": 0.128, "birefringence_at_589_nm": 0.178, "abbe_number": null, "onset_of_direct_absorption_at_1_per_μm_eV": 3.39, "onset_above_band_gap_eV": 0.71, "onset_of_direct_absorption_at_10_per_μm_eV": 3.55, "direct_absorption_at_589_nm_per_μm": 0, "efficiency_of_an_ideal_solar_cell_0.5_μm_thick_by_direct_absorption_percent": 2.6}, "structure": {"cell": {"a": 8.352, "c": 22.67}, "sites": [["K", "3a", 0, 0, 0], ["K", "9e", 0.5, 0, 0], ["Nd", "3b", 0, 0, 0.5], ["Er", "9d", 0.5, 0, 0.5], ["Se", "6c", 0, 0, 0.2349], ["Se", "18h", 0.162, 0.838, 0.097]], "relaxed_in": "r²SCAN+rVV10", "starting_structure": "a calculated one from the Alexandria database"}, "ground_state": {"method": "r²SCAN+rVV10", "program": "our DFT code", "energy_above_hull_meV_per_atom": 5, "magnetic_order_without_4f_moments": "none"}, "notes_on_the_results": {"notes": ["Every transition is moved up by 0.47 eV, which makes the least direct gap 2.68 eV, as in HSE06. That is also its band gap. The calculated cell is nearly 4 copies of a smaller one, whose bands it folds together, so the least direct gap here may be an indirect gap of that smaller cell.", "The transition across r²SCAN+rVV10's least direct gap, at Γ in this cell's folded zone, is weak: its Kane energy 2|p|²/m is 0.04 eV, as a mean over polarisations (0.06 across c and 0.00 along c). Several states lie at each end, and the Kane energy is summed over those at one end. The first transition at that point whose mean Kane energy is 1 eV or more lies 0.73 eV higher.", "Direct absorption that is under 1 per μm, but can still matter in a thick piece, begins at the least direct gap of 2.68 eV.", "Some polarisation reaches 1 per μm at 3.38 eV, and at 3.47 eV all of them do, a spread of 0.09 eV. By axis, it is first reached at 3.38 eV across c and 3.47 eV along c.", "Up to 10 eV, the mean ε₂, smoothed by 0.1 eV, has peaks of 8.6 at 4.1 eV, 8.2 at 6.6 eV and 8.0 at 7.6 eV.", "The mean index rises by 0.1319 from 656 to 486 nm, for an Abbe number of 10.9, which doesn't count, since the crystal absorbs at or near those wavelengths.", "Sunlight (AM1.5G) offers 4.2 mA/cm² above the band gap of 2.68 eV, of which a film 500 nm thick on a mirror, with no reflection at its front, absorbs 1.2. With only the radiative loss of a perfect absorber with that gap, a film's efficiency would be 2.6%."]}, "run_times": {"this_property": ["Our DFT code, HSE06 single point with band energies (16 atoms, 25 k-points, bands at 2 k-points): 2.2 min on 16 vCPUs (Intel Xeon).", "Our DFT code, r²SCAN+rVV10 single point with independent-particle optics (16 atoms, 50 k-points, 205 bands, k·p interpolation between the k-points): 3.2 min on 4 vCPUs (Intel Xeon).", "Our DFT code, r²SCAN+rVV10 single point with independent-particle optics (16 atoms, 50 k-points, 1 k-point for the optics, 50 empty bands): 66 s on 4 vCPUs (Intel Xeon).", "Together these used 53 vCPU-minutes."]}}